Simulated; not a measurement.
{"formula": "Er2MgSe4", "space_group": "Fd-3m", "property": "point defect", "of": {"defect": "Er vacancy"}, "method": {"name": "HSE06 supercell at one k-point, with the atoms held where r²SCAN+rVV10 left them after a search in PBEsol, and corrected for its size", "program": "VASP 6.6.1, with our DFT code for the band gap and the permittivities, and pydefect 0.10.1 for the correction", "known_error": "This sort of defect wasn't checked systematically, but donors' levels deeper than 0.1 eV were 0.3 eV from measured ones on average, and anion vacancies' 0.5 eV; it binds localised holes less deeply than our study in r²SCAN, by up to 2 eV in the widest gaps."}, "notes": ["Charges from +3 to −3 were calculated, in a supercell of 56 atoms whose images lie 11.5 Å apart. There, at one mean-value k-point, away from Γ, VASP relaxed 39 defect structures with PBEsol, and then, with r²SCAN+rVV10, the best at each charge that the defect held. A relaxation stops, often at its first step in the second functional, once it is predicted to gain under 4 meV more in the first or 8 meV in the second, and that gain is counted. One that runs out of steps may have up to 50 meV left. The size correction (after Kumagai and Oba) uses a static permittivity of 12.3.", "The remaining notes are on the crystal's structure and ground state.", "Er is calculated as trivalent, with its 4f electrons held in the core, so their moment and levels are left out. Its PAW file is pslibrary's, regenerated with an added f projector that was set by agreement with VASP.", "The gap in r²SCAN+rVV10 is typically 20 to 30% too narrow, by our tests."], "caution": "Some of these results are doubtful; see the notes after them.", "values": {"stable_charges": null, "transition_levels": null}, "structure": {"origin_choice": 2, "cell": {"a": 11.488}, "sites": [["Er", "16c", 0, 0, 0], ["Mg", "8b", 0.375, 0.375, 0.375], ["Se", "32e", 0.2452, 0.2452, 0.2452]], "relaxed_in": "r²SCAN+rVV10", "starting_structure": "a calculated one from the Materials Project"}, "ground_state": {"method": "r²SCAN+rVV10", "program": "our DFT code", "energy_above_hull_meV_per_atom": 4, "magnetic_order_without_4f_moments": "none"}, "notes_on_the_results": {"notes": ["VASP then ran HSE06 on seven of the defect's structures and on the perfect cell, with the atoms held. Those are the states that were stable in r²SCAN or might become so, and the hybrid hasn't tested any other charge. The valence-band top is the perfect cell's highest level, moved by r²SCAN's step from its k-point to the true top, and the gap of 2.2 eV is HSE06's by our DFT code. The 4f electrons of Er are held in the core, so any band edge, level or trapping that they would bring is left out.", "Its levels in HSE06 aren't settled, since not every run finished soundly.", "Counting from the valence-band top, the study from r²SCAN+rVV10's energies, in the same gap, has (+3/+2) at 0.23 eV; (+2/+1) at 0.46 eV; (+1/−2) unsettled at 0.86 eV; (−2/−3) at 1.38 eV. That study's energy at a charge of −2 isn't plain r²SCAN's, whose self-interaction tends to spread a carrier. The trapped hole's energy is taken from its orbital, as calculated in the same structure without that carrier.", "These further numbers aren't settled. By HSE06's own states, at +3, +2, +1, −1, −2 and −3, (+3/+2) lies 0.33 eV above the valence-band top, (+2/+1) lies 0.51 eV above the valence-band top, the metastable (−2/−3) lies 1.06 eV above the valence-band top and (+1/−3) lies 1.07 eV below the conduction-band bottom.", "The remaining notes are on the crystal's structure and ground state.", "Learned potentials relaxed some other structures of this formula and put them higher, and DFT didn't calculate them, so one may still be lower."]}, "run_times": {"this_property": ["Our DFT code, r²SCAN single point, 2 runs (14 atoms): 7 s (3×3×3 k-mesh) and 19 s (5×5×5 k-mesh) on 4 vCPUs.", "Our DFT code, r²SCAN single point with band energies, 3 runs (14 atoms): from 10 s (3×3×3 k-mesh, bands at 2 k-points) to 14 s (3×3×3 k-mesh, bands at 22 k-points) on 4 vCPUs, summing to 36 s.", "Our DFT code, HSE06 single point (14 atoms, 3×3×3 k-mesh): 22 s on 16 vCPUs (AMD EPYC).", "Our DFT code, r²SCAN DFPT Γ-point phonons, permittivity and Born charges with their ground state (14 atoms, 4×4×4 k-mesh, 6×6×6 k-mesh for the field's response in a reduced basis): 4.2 min on 16 vCPUs (AMD EPYC).", "pydefect, finite-size charge corrections, 54 runs: 2 to 4 s each on 4 vCPUs, summing to 2.0 min.", "Its runs, timed or not, include those on the perfect crystal, and the semilocal search for the defect's structures."]}}